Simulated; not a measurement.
{"formula": "MnS", "space_group": "F-43m", "property": "relaxed structure and ground state", "method": {"name": "vdW-DF3-opt2", "program": "VASP 6.6.1", "in_general": "The crystal is relaxed with density functional theory in VASP, a plane-wave PAW code, using vdW-DF3-opt2, a nonlocal van der Waals functional, with spin. DFT starts from a learned potential's guess (PET-MAD or PET-OMat) where that lies near the starting structure, and from the starting structure too where the guess goes far. A few collinear magnetic orders are tried wherever a moment survives, and the relaxation keeps the starting symmetry unless such an order lowers it. All this is at 0 K, for perfectly ordered crystals, without zero-point energy, spin–orbit coupling or a Hubbard U. VASP gives the energies, forces and stresses, and our own optimiser moves the atoms and the cell, with the stress corrected for the finite cutoff.", "caveats": ["This functional's exchange is a GGA's, which makes a magnetic insulator's gap far too narrow, or closes it. In our test rev-vdW-DF2 gave NiCl₂ 1.0 eV, where HSE06 gave 4.2."]}, "notes": ["This functional's exchange is a GGA's, which makes a magnetic insulator's gap far too narrow, or closes it. In our test rev-vdW-DF2 gave NiCl₂ 1.0 eV, where HSE06 gave 4.2."], "values": {"volume_Å3_per_atom": 19.85, "density_g_per_cm3": 3.64, "formation_energy_eV_per_atom": -0.631, "band_gap_eV": 0.86, "least_direct_gap_eV": 1.14, "magnetic_order": "antiferromagnetic", "net_spin_moment_μB_per_formula_unit": 0.0, "largest_atomic_spin_moment_μB": 3.73}, "structure": {"cell": {"a": 5.415}, "sites": [["Mn", "4a", 0, 0, 0], ["S", "4c", 0.25, 0.25, 0.25]], "relaxed_in": "vdW-DF3-opt2", "starting_structure": "a measured one from the Crystallography Open Database", "before_relaxation": {"space_group": "F-43m", "cell": {"a": 5.6}, "sites": [["Mn", "4a", 0, 0, 0], ["S", "4c", 0.25, 0.25, 0.25]]}}, "measured": ["Measured at an unlisted temperature: a = 5.600 Å (Wyckoff, Crystal Structures, volume 1, 1963; COD 9008854). The relaxed volume is 9.6% smaller."], "notes_on_the_results": {"notes": ["Relaxed MnS: space group F-43m, 2 atoms in the primitive cell, 19.85 Å³ per atom, 3.64 g/cm³", "Neighbours: Mn has 4 S at 2.34 Å [MnS₄ tetrahedron]. S has 4 Mn at 2.34 Å. The shortest Mn–Mn distance is 3.83 Å.", "Formation energy: −0.631 eV per atom, from antiferromagnetic fcc Mn (space group Fm-3m, not its usual form) and orthorhombic S₈ (space group Fddd).", "Magnetism: antiferromagnetic, with no net moment. Spins are opposed in 2/3 of the Mn–Mn pairs at 3.83 Å and in 1/3 at 5.41 Å. The moments within atomic spheres, whose radii are about 0.4 of each atom's shortest bond and so grow with it, are Mn ±3.73 μB.", "This is the lowest state found from six collinear starts. On the structure relaxed from parallel spins, rougher runs with fewer k-points give the states these energies in meV per Mn, by the share of Mn–Mn pairs that are opposed: this order (2/3 at 3.93 Å and 1/3 at 5.56 Å), −330; 2/3 at 3.93 Å and none at 5.56 Å, −323; 7/12 at 3.93 Å and half at 5.56 Å, −294; half at 3.93 Å and all at 5.56 Å, −251; parallel, 0. With each relaxed and with the full k-points, this state lies 374 meV per Mn below parallel spins. The list leaves out further states, from −177 up. In the list, the state at 0 is a metal.", "This order strains the crystal by up to 1.0%, which is averaged out in the structure above.", "Band gap (vdW-DF3-opt2): 0.86 eV, indirect. The least direct gap is 1.14 eV. That is in the zone of the magnetic cell, which is 4 times as large as the crystal's primitive cell and folds its bands."]}, "run_times": {"this_calculation": ["VASP, vdW-DF3-opt2 single point, 10 runs (spin-polarised): from 15 s (2 atoms, 5×5×5 k-mesh, light settings) to 2.3 min (8 atoms, 256 k-points, light settings) on 16 vCPUs, summing to 10 min.", "The learned potential PET-OMat, finite-difference Hessian to precondition DFT's relaxation, 7 runs: from 7 s (2 atoms) to 10 s (4 atoms) on 4 vCPUs (AMD EPYC), summing to 60 s.", "VASP, vdW-DF3-opt2 relaxation, 7 runs (spin-polarised): from 67 s (2 atoms, 1,024 k-points, 3 steps) to 2.9 min (8 atoms, 75 k-points, 3 steps) on 16 vCPUs, summing to 15 min.", "VASP, vdW-DF3-opt2 single point with band energies (8 atoms, 128 k-points, bands at 118 k-points, spin-polarised): 4.8 min on 16 vCPUs (Intel Xeon).", "Together these used 7.9 vCPU-hours."]}}